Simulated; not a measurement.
{"formula": "La3Zn2Sb3O14", "space_group": "R-3m", "property": "band gap under pressure", "method": {"name": "r²SCAN, from cells of slightly less and more volume with the shape and atoms relaxed, at 0 K", "program": "dft", "known_error": "In our tests of r²SCAN on nine mostly stiff crystals without moments, the gap's dE/d ln V was on average 1.0 eV from the measured one and its dE/dP 7 meV per GPa, though a soft crystal's error per GPa can be many times that."}, "notes": ["The slopes leave out spin–orbit coupling, which can change them.", "The remaining notes are on the crystal's structure and ground state.", "The gap in r²SCAN is typically 20 to 30% too narrow, by our tests."], "structure": {"cell": {"a": 7.55, "c": 17.551}, "sites": [["La", "9d", 0.5, 0, 0.5], ["Zn", "3a", 0, 0, 0], ["Zn", "3b", 0, 0, 0.5], ["Sb", "9e", 0.5, 0, 0], ["O", "6c", 0, 0, 0.1073], ["O", "18h", 0.1296, 0.8704, 0.6871], ["O", "18h", 0.1442, 0.8558, 0.4428]], "relaxed_in": "r²SCAN", "starting_structure": "a guess, made by putting other elements into another crystal's structure, and relaxing or resizing it with learned potentials"}, "values": {"gap_slope_with_pressure_meV_per_GPa": 37.2, "gap_slope_with_log_volume_eV": -6.18, "least_direct_gap_slope_with_log_volume_eV": -6.18, "hydrostatic_bulk_modulus_GPa": 166}, "ground_state": {"method": "r²SCAN", "program": "dft", "energy_above_hull_meV_per_atom": 0, "band_gap_eV": 2.95, "band_gap_with_spin_orbit_eV": 2.95, "magnetic_order": "none"}, "notes_on_the_results": {"notes": ["With 2% less and more volume (steps of 0.02 in ln V), and the shape and atoms relaxed, the pressure changes by +3.47 and −3.17 GPa, which is a bulk modulus of 166 GPa. Each 1% of volume changes a by 0.37% and c by 0.27%.", "The r²SCAN gap changes by +123 meV when squeezed and by −124 meV when stretched, so dE/d ln V is −6.18 eV and dE/dP is 37.2 meV per GPa.", "The gap stays direct, so the least direct gap has nearly the same slope."]}, "run_times": {"this_property": ["r²SCAN relaxation in a fixed cell, 5 runs (22 atoms, 5×5×5 k-mesh): from 8 s (1 step) to 17 s (4 steps) on 16 vCPUs (AMD EPYC), summing to 64 s.", "r²SCAN single point with band energies, 3 runs (22 atoms, bands at 13 k-points): from 18 s (3×3×3 k-mesh) to 21 s (50 k-points) on 4 vCPUs (AMD EPYC), summing to 59 s.", "Together these used 21 vCPU-minutes."]}}